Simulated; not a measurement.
{"formula": "MnCr2VO8", "space_group": "Cmmm", "property": "relaxed structure and formation energy", "method": {"name": "r²SCAN+U (U = 1.7 eV on Mn, 1 eV on Cr and 1 eV on V)", "program": "our DFT code", "known_error": "On oxides and halides with a U in our tests, it missed measured formation enthalpies by 0.03 eV per atom and volumes by 1% on average. Its competing phases and elements may have used any of our builds. Put on one zero, their energies agreed within 0.13 meV per atom in nine of ten, but about one magnetic run in fifty ended in another state."}, "notes": ["A learned potential took the relaxation's first steps, and DFT finished it. No distortion of lower symmetry was looked for, except any that an order of spins or orbitals brings, so the crystal may be unstable against one.", "The hull is built from a list of measured and predicted phases of these elements, in the same method. Most of those were relaxed by a learned potential and then loosely by DFT, which in a few left the potential's cell as it was.", "The energies of the metals with a U, and of O₂, F₂ and Cl₂, each have a shift that is fitted to measured formation enthalpies.", "The states at the Fermi level are averaged over about 0.1 eV.", "A label such as O1 counts that element's sites, in the structure's order.", "The formation energy is relative to Mn's fitted energy, Cr's fitted energy, V's fitted energy and O₂'s fitted energy.", "Our list of phases has no other structure of this formula, so none was compared.", "r²SCAN+U can choose the wrong magnetic order, or give one to a crystal that really has none."], "caution": "Some of these results are doubtful; see the notes after them.", "values": {"formation_energy_eV_per_atom": -2.116, "energy_above_hull_meV_per_atom": 46, "band_gap_eV": 0.0, "states_at_fermi_level_per_eV_per_atom": 0.18, "unenhanced_sommerfeld_coefficient_mJ_per_K2_per_mol_of_atoms": 0.43, "density_g_per_cm3": 4.9, "volume_Å3_per_atom": 9.54, "magnetic_order": "ferrimagnetic", "kind_of_order_is_decided_in_this_method": false, "net_moment_μB_per_formula_unit": 2.0, "dimensions_of_bonding": 3, "is_polar": false, "nearest_neighbours_Å": {"V–O": 1.87, "Mn–O": 1.88, "Cr–O": 1.91}, "neighbours": {"Mn": "6 O (2 at 1.88 and 4 at 1.91 Å) [MnO₆ octahedron, angles 79 to 101°]", "Cr": "6 O (4 at 1.91 and 2 at 1.95 Å) [CrO₆ octahedron, angles 81 to 98°]", "V": "6 O (4 at 1.87 and 2 at 1.89 Å) [VO₆ octahedron, angles 81 to 99°]", "O1": "1 Mn at 1.88 Å and 2 Cr at 1.91 Å", "O2": "1 V at 1.89 Å and 2 Cr at 1.91 Å", "O3": "1 V at 1.87 Å, 1 Mn at 1.91 Å and 1 Cr at 1.95 Å"}, "shortest_distances_of_other_pairs_Å": {"Cr–Cr": 2.87, "Mn–V": 2.88, "Mn–Cr": 3.45, "Cr–V": 3.45}, "lowest_mixture_of_other_formulas": [{"formula": "CrVO4", "space_group": "Cmcm", "share_of_atoms": 0.5, "formation_energy_eV_per_atom": -2.367, "structure_is_from": "the Materials Project"}, {"formula": "CrO2", "space_group": "P4_2/mnm", "share_of_atoms": 0.25, "formation_energy_eV_per_atom": -2.077, "structure_is_from": "the Materials Project"}, {"formula": "MnO2", "space_group": "P4_2/mnm", "share_of_atoms": 0.25, "formation_energy_eV_per_atom": -1.836, "structure_is_from": "the Materials Project"}], "energy_above_that_mixture_meV_per_atom": 46}, "structure": {"cell": {"a": 6.266, "b": 6.337, "c": 5.768}, "sites": [["Mn", "2a", 0, 0, 0], ["Cr", "4l", 0, 0.5, 0.2488], ["V", "2d", 0, 0, 0.5], ["O", "4g", 0.2997, 0, 0], ["O", "4h", 0.3009, 0, 0.5], ["O", "8n", 0, 0.1919, 0.2544]], "relaxed_in": "r²SCAN+U (U = 1.7 eV on Mn, 1 eV on Cr and 1 eV on V)", "before_relaxation": {"source": "a calculated one from the Alexandria database", "space_group": "Cmmm", "cell": {"a": 6.383, "b": 6.464, "c": 5.903}, "sites": [["Mn", "2a", 0, 0, 0], ["Cr", "4l", 0, 0.5, 0.2495], ["V", "2d", 0, 0, 0.5], ["O", "4g", 0.3007, 0, 0], ["O", "4h", 0.2999, 0, 0.5], ["O", "8n", 0, 0.1908, 0.2568]]}}, "repeats": [{"of": "relaxation and ground state", "report": ["VASP relaxed MnCr₂VO₈ again in r²SCAN+U, from our DFT code's structure and magnetic order, with VASP's own PAW files. Our DFT code's values are in brackets.", "It has space group Cmmm, with a = 6.272 Å (6.266 Å), b = 6.344 Å (6.337 Å), c = 5.767 Å (5.768 Å), and no atom shifted by more than 0.002 Å within the cell.", "Formation energy: −2.143 eV per atom (−2.116).", "Volume: 9.56 Å³ per atom (9.54).", "Gap: 0.00 eV (0.00).", "Largest site moment: 2.45 μB (2.44).", "VASP's U acts within its atomic spheres, on other orbitals than our DFT code's, so the codes differ more than they would without a U. VASP's fitted energies for Mn, Cr, V and O were matched to our DFT code's results, so the formation energies agree partly by construction.", "In the repeat of the ground state's state, each element's largest moment in μB is Mn 2.45 (2.44), Cr 2.06 (2.07) and V 0.24 (0.27).", "The repeat ended in the magnetic order that it was started in.", "VASP can't search for the lowest filling of the d orbitals, so it was started from the one that our DFT code found, and kept that. Started from free atoms instead, it finds the same filling."], "run_times": {"this_calculation": ["The learned potential PET-OMat, finite-difference Hessian to precondition DFT's relaxation (12 atoms): 11 s on 4 vCPUs (AMD EPYC)."]}}], "notes_on_the_results": {"notes": ["Through its 6 O, Mn shares edges with 2 V, and corners with 8 Cr. Through its 6 O, Cr shares edges with 2 Cr, and corners with 4 Mn and 4 V. Through its 6 O, V shares edges with 2 Mn, and corners with 8 Cr.", "The magnetic order is undecided, since the lowest states are too close to rank with confidence.", "Occupations of the d shells' natural orbitals, out of 1 for each spin, with U = 1 eV on Cr and 1.7 eV on Mn and 1 eV on V: Mn, majority 0.99 × 3, 0.45, 0.43 and minority 0.34 × 2, 0.21, 0.14, 0.09; Cr, majority 0.97, 0.90, 0.78, 0.35 × 2 and minority 0.29, 0.27, 0.13, 0.12, 0.09; V, majority 0.44, 0.39, 0.38, 0.33, 0.19 and minority 0.36, 0.35, 0.24, 0.23, 0.16.", "The electrons with a U may settle in several states, and this is the lowest that a search found in this cell.", "The crystal comes out as a metal with its U, which suits insulators: a U favours moments, and an order of charges or orbitals that would open a gap can be missed."]}, "run_times": {"relaxation_and_ground_state": ["The learned potential PET-OMat, first guess at the structure, which DFT may not use (12 atoms): 7 s on 4 vCPUs (AMD EPYC).", "Our DFT code, r²SCAN+U single point, 25 runs (12 atoms): from 8 s (54 k-points, spin-polarised, light settings) to 44 s (200 k-points, spin-polarised, light settings) on 4 vCPUs (AMD EPYC), summing to 7.4 min.", "Our DFT code, r²SCAN+U single point, 17 runs (spin-polarised): from 10 s (24 atoms, 128 k-points, light settings) to 52 s (24 atoms, 384 k-points) on 16 vCPUs (AMD EPYC), summing to 5.2 min.", "Our DFT code, r²SCAN+U search for the lowest filling of the orbitals, 2 runs (12 atoms, 32 k-points, spin-polarised, light settings): 11 to 22 s each on 4 vCPUs (AMD EPYC).", "Our DFT code, r²SCAN+U relaxation, 4 runs (spin-polarised): from 20 s (12 atoms, 360 k-points, 6 steps) to 73 s (24 atoms, 180 k-points, 9 steps) on 16 vCPUs (AMD EPYC), summing to 3.1 min.", "Our DFT code, r²SCAN+U single point with band energies, 2 runs (12 atoms, 768 k-points, spin-polarised): 18 s (bands at 8 k-points) and 22 s (bands at 308 k-points) on 16 vCPUs (AMD EPYC).", "Together these used 2.9 vCPU-hours."]}}